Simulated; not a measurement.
{"formula": "MnNi2Rh3", "space_group": "Cmmm", "property": "plasma frequency and Fermi velocity", "method": {"name": "r²SCAN", "program": "The DFT code and BoltzTraP2 26.3.1", "known_error": "In our tests on 28 metals, its plasma frequencies missed the measured ones by 13% in the median and were mostly too high, most of all in the magnets Fe and FeSn, at 1.7 and 2.6 times the measured."}, "notes": ["BoltzTraP2 interpolated the bands from 4104 irreducible k-points. The sums over the Fermi surface are at 300 K, without spin–orbit coupling. The plasma frequency is Drude's, unscreened. All electrons are taken to have one mean free path λ, which isn't calculated. Correlations that make electrons heavier are left out.", "These are the figures of the magnetic order that is given, and can change much with that order.", "The remaining notes are on the crystal's structure and ground state.", "r²SCAN can give a metal moments that are too large, or that the real one lacks, and can choose the wrong order."], "values": {"plasma_frequency_eV": 4.14, "rms_fermi_velocity_1e5_m_per_s": 2.77, "resistivity_times_mean_free_path_1e-16_ohm_m2": 9.02, "lowest_plasma_frequency_eV": 3.36, "highest_plasma_frequency_eV": 4.56, "resistivity_times_mean_free_path_along_best_axis_1e-16_ohm_m2": 7.49, "resistivity_times_mean_free_path_along_worst_axis_1e-16_ohm_m2": 13.2}, "structure": {"cell": {"a": 3.758, "b": 11.368, "c": 3.563}, "sites": [["Mn", "2a", 0, 0, 0], ["Ni", "4i", 0, 0.3313, 0], ["Rh", "2c", 0.5, 0, 0.5], ["Rh", "4j", 0, 0.1696, 0.5]], "relaxed_in": "r²SCAN", "starting_structure": "a calculated one from the Alexandria database"}, "ground_state": {"method": "r²SCAN", "program": "dft", "energy_above_hull_meV_per_atom": 44, "magnetic_order": "antiferromagnetic"}, "notes_on_the_results": {"notes": ["The plasma frequency is 4.56 eV along a, 4.40 along c and 3.36 along b, with a root mean square of 4.14. On their own k-mesh, these sums have 1.09 states per eV and atom at the Fermi level.", "The resistivity times λ is 7.49 × 10⁻¹⁶ Ω m² along a, 8.13 along c and 13.2 along b, with a harmonic mean of 9.02."]}, "run_times": {"this_property": ["r²SCAN single point with band energies, 23 runs (12 atoms, 540 k-points, spin-polarised): from 23 s (bands at 100 k-points) to 45 s (bands at 320 k-points) on 16 vCPUs, summing to 12 min.", "BoltzTraP2, band interpolation and Boltzmann transport, 4 runs (12 atoms, 28 bands): from 9 s (100 irreducible k-points) to 28 s (1,534 irreducible k-points) on 4 vCPUs (AMD EPYC), summing to 56 s.", "BoltzTraP2, band interpolation and Boltzmann transport (12 atoms, 28 bands, 4,104 irreducible k-points): 89 s on 32 vCPUs (AMD EPYC).", "Together these used 4.1 vCPU-hours."]}}